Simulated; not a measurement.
{"formula": "C14H10BrF3O4", "space_group": "P-1", "property": "band gap", "method": {"name": "HSE06, without phonons or spin–orbit coupling, but for the values that name the coupling", "program": "dft", "known_error": ""}, "notes": ["Coordinates of k are in the reciprocal axes of the conventional cell."], "structure": {"cell": {"a": 6.015, "b": 10.761, "c": 10.837, "alpha": 101.81, "beta": 92.75, "gamma": 105.39}, "sites": [["C", "2i", 0.001, 0.1168, 0.271], ["C", "2i", 0.0303, 0.7419, 0.8854], ["C", "2i", 0.0424, 0.3003, 0.0076], ["C", "2i", 0.0564, 0.164, 0.1586], ["C", "2i", 0.0876, 0.0223, 0.3026], ["C", "2i", 0.1442, 0.8206, 0.6402], ["C", "2i", 0.204, 0.2485, 0.9435], ["C", "2i", 0.2143, 0.1119, 0.0879], ["C", "2i", 0.2109, 0.5897, 0.3161], ["C", "2i", 0.2432, 0.9674, 0.2262], ["C", "2i", 0.292, 0.1543, 0.9812], ["C", "2i", 0.3866, 0.2689, 0.5916], ["C", "2i", 0.4667, 0.6221, 0.3019], ["C", "2i", 0.4881, 0.3572, 0.8303], ["H", "2i", -0.026, 0.3713, 0.9726], ["H", "2i", 0.049, 0.9856, 0.387], ["H", "2i", 0.1561, 0.7014, 0.8357], ["H", "2i", 0.111, 0.511, 0.2382], ["H", "2i", 0.1552, 0.6784, 0.3156], ["H", "2i", 0.1786, 0.5605, 0.4055], ["H", "2i", 0.2025, 0.2527, 0.6009], ["H", "2i", 0.4162, 0.1144, 0.9291], ["H", "2i", 0.4224, 0.2949, 0.501], ["H", "2i", 0.4339, 0.178, 0.5943], ["O", "2i", 0.2643, 0.286, 0.832], ["O", "2i", 0.2984, 0.016, 0.1203], ["O", "2i", 0.3329, 0.8847, 0.248], ["O", "2i", 0.3726, 0.6019, 0.0776], ["Br", "2i", 0.4329, 0.5426, 0.6973], ["F", "2i", 0.0347, 0.6921, 0.5924], ["F", "2i", 0.1895, 0.8786, 0.5421], ["F", "2i", 0.3507, 0.8261, 0.6986]], "relaxed_in": "r²SCAN+rVV10", "starting_structure": "a measured one from the Crystallography Open Database"}, "values": {"band_gap_eV": 3.56, "gap_type": "indirect, but nearly direct", "valence_top_at": "zone-boundary point k = (0.5, 0, −0.5)", "conduction_bottom_at": "zone-boundary point k = (0.5, 0, 0)", "least_direct_gap_eV": 3.57, "least_direct_gap_at": "zone-boundary point k = (0.5, 0, −0.5)", "band_gap_with_spin_orbit_eV": 3.56}, "ground_state": {"method": "r²SCAN+rVV10", "program": "dft", "energy_above_hull_meV_per_atom": 256, "band_gap_eV": 2.83, "magnetic_order": "none"}, "notes_on_the_results": {"notes": ["At their nearest, the two edges' k-points lie 0.30 Å⁻¹ apart.", "Spin–orbit coupling doesn't change the gap in r²SCAN on this structure, and so is taken not to change HSE06's.", "The remaining notes are on the crystal's structure and ground state.", "Its volume ends 8% smaller than in the measured structure from which it began. The calculation leaves out thermal and zero-point expansion."]}, "run_times": {"this_property": ["HSE06 single point with band energies (64 atoms, 16 k-points, bands at 4 k-points): 77 s on 32 vCPUs (Intel Xeon).", "r²SCAN single point, 2 runs (64 atoms): 11 s (16 k-points) and 31 s (60 k-points) on 16 vCPUs (Intel Xeon).", "r²SCAN single point with band energies, 2 runs (64 atoms, 16 k-points): 27 s (bands at 61 k-points) and 32 s (bands at 90 k-points) on 16 vCPUs (Intel Xeon).", "r²SCAN+SOC single point with band energies (64 atoms, 16 k-points, with a search for the band edges over many further k-points): 68 s on 16 vCPUs (Intel Xeon).", "Together these used 86 vCPU-minutes.", "Of these, the runs added for a study of the band edges with spin–orbit coupling (methods run: r²SCAN, r²SCAN+SOC) used 45 vCPU-minutes.", "A calculation may also rest on runs that weren't added for it."]}}